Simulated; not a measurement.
{"fragment": "Al(CH3)F", "formula": "AlCH3F", "face": "W(110)", "about": "Part of a network of reactions for the thermal atomic layer deposition of W on itself. The slab was cut from the crystal at rev-vdW-DF2's lattice (a = 3.172 Å), and is 6.7 Å thick, with its lowest 50% of atoms held. In rev-vdW-DF2's tests of this slab with Cl, CO and an adatom, a finer k-mesh than the energies' moved an energy of adsorption by up to 0.04 eV (2.1%), a wider cell (where the site was the same) by 0.010 eV (0.5%), and more held layers by 0.02 eV (0.8%), where the percentages are of those energies' mean size.", "method": "Plane-wave PAW DFT. rev-vdW-DF2 made the structures and vibrations, from starts that learned potentials proposed, and r²SCAN+rVV10, optB88-vdW and RPBE are single points on those structures. optB88-vdW is close kin to rev-vdW-DF2, so their agreement shows little, and RPBE has no dispersion, so it binds large fragments too weakly. A star marks what is adsorbed. Each fragment is alone in its cell on a clean face, where a film that grows is crowded and rough. Energies are electronic, with no zero-point energy unless they say so. The slab is W64, with its lowest 32 atoms held, in a cell of 1.14 nm² by 25 Å, with a dipole correction. Its k-mesh is 3×3 for structures and 3×3 for energies, which are extrapolated from a Gaussian smearing of 0.2 eV. Each energy had a search for lower electronic states. rev-vdW-DF2's also tested for a magnet, and the other methods have spin only where it found one. Free molecules and solids were relaxed in rev-vdW-DF2 too, in cells and meshes of their own, and each method has one cutoff for them and the slab. Atoms count as bonded within 1.22 times the sum of their covalent radii plus 0.1 Å, and hollows of different stacking aren't told apart. Wavenumbers are with the slab held still, so by the reduced mass the stretch of a bond to one of its atoms is too low, by up to about half where that atom is much the lighter.", "search": "The learned potential PET-MAD relaxed 112 starts, which were made by docking it at random sites. It then tried 64 changes to the lowest. Another learned potential relaxed 144 more starts. DFT relaxed 5 of the proposed structures.", "known_errors": ["Against 9 binding energies of H, O and small molecules on Ru, Rh and Ir, derived from measurements, the mean absolute error was 0.33 eV (29% of the mean size) in rev-vdW-DF2, 0.49 (43%) in r²SCAN+rVV10, 0.33 (29%) in optB88-vdW and 0.29 (25%) in RPBE. In rev-vdW-DF2, all of them were too strong. RPBE's error is mostly that of NH₃ and two alkanes, which it binds too weakly or not at all. In rev-vdW-DF2, 7 differences between them of over 0.2 eV (0.61 on average) were 25% off, and 100% had the right sign. So rev-vdW-DF2 missed our pass mark (0.2 eV and 25%, with differences under 50% off and 85% right in sign). Trends between faces are barely tested. No measured case had a halogen, a precursor or a large ligand, or was on Mo or a compound.", "In all 26 whole reactions that were checked against tabulated enthalpies (of metal halides, carbonyls and RuO₄), all four methods put the way from the gaseous precursor to the film too far uphill, by a mean 1.6 to 1.9 eV a molecule (47% to 57% of the mean size). Their spread doesn't show this error, and how it's shared among the steps is unknown.", "A random 75 early fragments were searched again, about three times as hard and from another seed. In rev-vdW-DF2 that found a state over 0.1 eV lower (3% of a mean formation energy) in 6 of them, by at most 0.8 eV. The larger ones among them had had about 50 to 65 starts on PET-MAD, where later ones have 112."], "first_starts_that_became_something_else_on_PET-MAD": {"AlF* + CH3*": 10, "Al(CH3)* + F*": 1}, "formation_energy_eV": {"reaction": "Al(solid) + CH4(g) + HF(g) → Al(CH3)F* + H2(g)", "rev-vdW-DF2": -2.2, "r²SCAN+rVV10": -2.4, "optB88-vdW": -2.39, "RPBE": -1.62, "range": "0.78 eV, 36% of their mean size (0.20 eV without RPBE)", "signs": "agree"}, "in_rev-vdW-DF2": {"bonded": "Al to 4 W; F to 1 W", "bonds_to_the_slab_Å": {"Al1–W(s)": [2.64, 2.88, 3.18, 3.19], "F6–W(s)": [2.21]}, "own_bonds_Å": {"Al1–C2": 1.95, "C2–H3": 1.1, "C2–H4": 1.1, "C2–H5": 1.1, "Al1–F6": 1.79}, "bader_charge_e": 0.19, "bader_charges_e": {"Al1": 1.74, "C2": -0.72, "H3": 0.01, "H4": 0.01, "H5": 0.01, "F6": -0.86}, "work_function_eV": {"clean": 5.02, "with_it": 4.89}, "d_band_centre_of_the_bonded_atoms_when_clean_eV": 0.0, "largest_move_of_a_slab_atom_Å": 0.08, "wavenumbers_cm-1": "22 72 81 90 115 118 218 303 530 613 639 666 1160 1390 1398 2934 3009 3031", "poses_and_their_eV_above_it_on_the_structures_mesh": [["Al to 4 W; F to 1 W", 0.0], ["Al to 4 W; C to 1 W", 0.1], ["Al to 4 W; F to 1 W", 0.11]], "structure_Å": "Al1 0.00 0.00 2.28; C2 0.38 0.51 4.12; H3 -0.56 0.74 4.65; H4 1.02 1.40 4.17; H5 0.88 -0.31 4.65; F6 -1.04 -1.46 2.29; W(s) -1.08 -1.51 0.08; W(s) -1.95 1.13 0.02; W(s) 1.71 -1.45 0.02; W(s) 0.79 1.13 0.02"}, "doubts": ["Some of these results are doubtful; see the notes after them."], "notes_on_the_results": {"doubts": ["In DFT 1 of its 5 starts didn't stay whole, and the lowest of those became AlF* + CH3*, so this minimum may be a high and short-lived one, whose energy is no guide to how strongly the face binds it."]}, "run_times": ["a search for a fragment's poses with the learned potential PET-MAD (70 atoms): 450 s on 16 vCPUs (Intel Xeon).", "relaxations with a learned potential, and not DFT (70 atoms): 24 s on one shared H100.", "rev-vdW-DF2 relaxation of a slab, 6 runs (64 to 70 atoms): 78 to 368 s each on 16 vCPUs (AMD EPYC, Intel Xeon).", "rev-vdW-DF2 single point on a slab, with a search for lower electronic states, 3 runs (64 to 70 atoms): 122 to 465 s each on 16 vCPUs (AMD EPYC, Intel Xeon).", "r²SCAN+rVV10 single point on a slab, with a search for lower electronic states, 2 runs (64 to 70 atoms): 145 to 151 s each on 16 vCPUs (AMD EPYC).", "optB88-vdW single point on a slab, with a search for lower electronic states, 2 runs (64 to 70 atoms): 45 to 121 s each on 16 vCPUs (AMD EPYC, Intel Xeon).", "RPBE single point on a slab, with a search for lower electronic states, 2 runs (64 to 70 atoms): 29 to 110 s each on 16 vCPUs (AMD EPYC, Intel Xeon).", "rev-vdW-DF2 force constants of an adsorbate by finite differences in the DFT code (70 atoms): 1,461 s on 16 vCPUs (Intel Xeon)."]}